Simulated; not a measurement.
{"formula": "Rb3Ru2Br9", "space_group": "P6_3/mmc", "property": "electric field gradients and quadrupole couplings", "method": {"name": "r²SCAN+rVV10", "program": "dft", "known_error": "In our tests on 74 crystals, 83 quadrupole couplings of various elements lay typically 10% from the measured ones, and within 25% four times in five, though small ones can be far off."}, "notes": ["The gradients are for atoms at rest. Vzz is the tensor's principal value of largest size. A coupling is the size of eQVzz/h, for the isotope's tabulated quadrupole moment Q (Stone, IAEA, INDC(NDS)-0833, 2021). A site's number counts its element's sites in the structure's order."], "caution": "The crystal's structure or ground state is in some doubt; see the notes after the results.", "structure": {"cell": {"a": 7.338, "c": 17.814}, "sites": [["Rb", "2b", 0, 0, 0.25], ["Rb", "4f", "1/3", "2/3", 0.069], ["Ru", "4f", "1/3", "2/3", 0.6741], ["Br", "6h", 0.4995, -0.001, 0.25], ["Br", "12k", 0.1736, 0.3472, 0.5922]], "relaxed_in": "r²SCAN+rVV10", "starting_structure": "a guess, made by putting other elements into another crystal's structure, and relaxing or resizing it with learned potentials"}, "values": {"sites": {"Rb1": {"Vzz_1e21_V_per_m2": -1.81, "asymmetry": 0.0, "isotope": "87Rb", "quadrupole_coupling_size_MHz": 5.85, "highest_NQR_line_MHz": 2.92}, "Rb2": {"Vzz_1e21_V_per_m2": 1.83, "asymmetry": 0.0, "isotope": "87Rb", "quadrupole_coupling_size_MHz": 5.9, "highest_NQR_line_MHz": 2.95}, "Ru": {"Vzz_1e21_V_per_m2": 16.6, "asymmetry": 0.0, "isotope": "101Ru", "quadrupole_coupling_size_MHz": 185, "highest_NQR_line_MHz": 55.5}, "Br1": {"Vzz_1e21_V_per_m2": -34.2, "asymmetry": 0.44, "Vzz_axis": "at right angles to c", "isotope": "79Br", "quadrupole_coupling_size_MHz": 255, "highest_NQR_line_MHz": 132}, "Br2": {"Vzz_1e21_V_per_m2": 38.6, "asymmetry": 0.11, "Vzz_axis": "towards a neighbouring Ru", "isotope": "79Br", "quadrupole_coupling_size_MHz": 288, "highest_NQR_line_MHz": 144}}}, "ground_state": {"method": "r²SCAN+rVV10", "program": "dft", "energy_above_hull_meV_per_atom": 0, "magnetic_order": "none"}, "notes_on_the_results": {"notes": ["By Löwdin's projections, Br1's p orbital along the axis of Vzz holds 1.97 electrons, and the two across it 1.67 each on average; Br2's p orbital along the axis of Vzz holds 1.57 electrons, and the two across it 1.94 each on average. These counts move charge from anions to cations, so they compare only between sites with like neighbours, and to about 0.03 electron. In our tests such counts followed large changes of a gradient, but not always those of about 10%.", "The remaining notes are on the crystal's structure and ground state.", "In r²SCAN+rVV10, a gap as narrow as this crystal's is often half the real one, or less."]}, "run_times": {"this_property": ["r²SCAN+rVV10 single point with electric field gradients (28 atoms, 75 k-points): 16 s on 16 vCPUs (Intel Xeon).", "r²SCAN+rVV10 single point (28 atoms, 75 k-points): 22 s on 16 vCPUs (Intel Xeon).", "Together these used 10 vCPU-minutes."]}}